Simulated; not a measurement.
{"formula": "SrAg3As2", "space_group": "C2/m", "property": "vacancy", "of": {"defect": "As vacancy", "site": ["As", "4i", 0.4829, 0, 0.8274], "charge": 0}, "method": {"name": "r²SCAN supercell, relaxed in a fixed cell", "program": "dft", "known_error": "In 25 pure metals the vacancy's energy was 0.3 eV from the measured one on average and up to 1.1 eV off; no alloy or metallic compound was checked, and of magnetic compounds only two oxides, whose O vacancies were 0.3 and 0.9 eV too high."}, "notes": ["It is in a supercell of 72 atoms that repeats every 10.8 Å.", "In the compound the chemical potential of As is at most its element's, and wherever it is lower, the vacancy costs less by as much.", "An element's sites are numbered in the order in which the structure lists them."], "structure": {"cell": {"a": 16.483, "b": 4.393, "c": 7.915, "beta": 115.71}, "sites": [["Sr", "4i", 0.1444, 0, 0.0617], ["Ag", "4i", 0.0538, 0, 0.3945], ["Ag", "4i", 0.3112, 0, 0.559], ["Ag", "4i", 0.4001, 0, 0.3186], ["As", "4i", 0.2012, 0, 0.7215], ["As", "4i", 0.4829, 0, 0.8274]], "relaxed_in": "r²SCAN", "starting_structure": "a calculated one from the Alexandria database"}, "values": {"formation_energy_with_its_atom_put_in_its_element_eV": 0.97, "the_same_with_no_atom_moved_eV": 1.37, "element_as": "black As (space group Cmce, not its usual form)", "change_of_net_moment_muB": 0.0}, "ground_state": {"method": "r²SCAN", "program": "dft", "energy_above_hull_meV_per_atom": 29, "magnetic_order": "none"}, "notes_on_the_results": {"notes": ["Of the sites that DFT relaxed, the cheapest is As2. The energy with no atom moved is rough, since it adds the gain by relaxing as found on the relaxation's coarser k-points.", "Relaxing moves the nearest atoms: 1 As by 0.24 Å inwards; 4 Ag by 0.08 to 0.26 Å inwards.", "The final run's finer k-points lowered the vacancy's energy by 0.13 eV, which is included. A learned potential (PET-OMat) gave DFT its first guesses, and found no other low minimum by pushing the atoms around this vacancy. From the undistorted crystal, DFT reached the same energy. Also relaxed: As1, 0.32 eV higher (its largest move is Ag's 0.74 Å and its shortest new contact is Ag–Ag at 2.99 Å). That comparison is only on the relaxation's coarser k-points."]}, "run_times": {"this_property": ["The learned potential PET-OMat, relaxations of a supercell with a vacancy (71 atoms, 2 defect positions): 48 s on 16 vCPUs (Intel Xeon).", "r²SCAN relaxation in a fixed cell, 6 runs (12 k-points): from 63 s (71 atoms, 5 steps) to 3.1 min (71 atoms, 6 steps) on 16 vCPUs, summing to 12 min.", "r²SCAN single point, 14 runs: from 62 s (71 atoms, 12 k-points, spin-polarised) to 10 min (71 atoms, 120 k-points) on 16 vCPUs, summing to 37 min.", "r²SCAN single point (12 atoms, 72 k-points): 18 s on 4 vCPUs (Intel Xeon).", "Together these used 13 vCPU-hours.", "Its runs, timed or not, include those on the perfect crystal, but not any shared ones behind its element's energy."]}}